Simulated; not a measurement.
{"material": "amorphous SiO₂/largely crystalline HfO₂ with an oxide layer of 50% Ag and 50% Tl", "family": "dipole layers between amorphous silica and largely crystalline hafnia", "design": {"dopant": "Ag", "codopant": "Tl", "share": 50}, "added_cations_1e14_per_cm2": {"Ag": 3.63, "Tl": 3.63}, "method": "Learned potentials made this structure. NEP89 quenched the two films, and PET-MAD relaxed them, and then, with every mass set to 25 u, melted the middle of the stack at 5000 K, held it at 3200 K for 4.5 ps, cooled it to 1400 K in 9 ps and then to 100 K, and relaxed it. r²SCAN at 500 eV (PAW, Γ point, dipole correction) then relaxed it for up to 12 steps, towards 0.12 eV/Å. Atoms tagged 0 stayed where the potentials put them, and those tagged 2 moved as one body. The undoped stacks' and crystalline oxides' values were calculated beforehand in the DFT code, with the same PAW files. A threshold shift is the vacuum step of a blank, which is the same stack with a layer of HfO₂, less this stack's.", "check_against_measurements": "This method missed its check: for six elements, differences between mean shifts were 0.32 V off, where 0.25 was allowed and predicting no change gives 0.44. That supports a large change's direction, and not its size. The other quantities are unchecked. No measured shift was compared for Ag. No measured shift was compared for Tl.", "limits": "There is no silicon channel, gate metal or fixed charge, and the layer was put at the interface by hand. The potentials have no explicit long-range electrostatics. PET-MAD's energies favour large dipoles more than r²SCAN's do, so it probably exaggerates differences between layers. The slab's free faces can set its gap. The melt's height is fixed by an assumed volume for each oxide, which the added thickness mostly repeats.", "note": "This is one small glass. Its step scatters from glass to glass by 0.6 to 1.2 V, depending on the layer, so only the mean of many is a prediction. A state's shares are as the DFT code divides it among the atoms, and another division would give other shares.", "zero_of_the_shifts": "The blank only adds HfO₂ to HfO₂, which should shift nothing, yet its vacuum step lies 0.26 ± 0.05 V from that of the stack with no layer, for an unknown cause. So the zero of these shifts is unsure by about that much, and those from the blank were mostly more negative than the measured ones.", "threshold_shift_of_all_cells_V": {"mean": -0.949, "standard_error": 0.081, "cells": 123, "mean_from_the_stack_with_no_layer": -0.672}, "r2SCAN": {"vacuum_step_hafnia_less_silica_eV": -0.109, "slab_gap_eV": 2.524, "highest_filled_state_shares": {"O": 0.51, "Si": 0.01, "Hf": 0.02, "Ag": 0.32, "Tl": 0.14}, "lowest_empty_state_shares": {"O": 0.28, "Si": 0.01, "Hf": 0.02, "Ag": 0.34, "Tl": 0.34}, "threshold_shift_V": -0.982, "largest_force_left_eV_per_angstrom": 0.166, "dopants": {"Ag": {"effective_coordination_number": 2.16, "oxygen_bond_angstrom": 2.214, "share_of_its_oxygens_on_Si": 0.62, "share_of_its_oxygens_on_Hf": 0.38}, "Tl": {"effective_coordination_number": 2.75, "oxygen_bond_angstrom": 2.474, "share_of_its_oxygens_on_Si": 0.36, "share_of_its_oxygens_on_Hf": 0.73}}, "Si_O_Si_bridges": 46, "oxygens_on_one_Si": 5, "O_O_bonds": 0}, "structure_from_the_learned_potentials": {"cell_angstrom": [10.5, 10.5, 29.0], "elements": "O O O Si O O Si Si O O O O O O Si O O Si Si O O O Si O O Si Si Si Si O O O Si Si O O O O O O O O O Si O Si O O O O O O Si Si Si O Si O Si O Si O O Si O Si Si O O O O O O O Hf Hf O O O Hf O O O Hf O Hf Hf O O O O Hf O Hf O O Hf O Hf O Hf O O Hf O Hf O O O O O O Hf O O O O Hf Hf Hf O O O O O Hf O Hf O O O Hf Hf Hf O O Hf O Hf O O O O O Ag Tl O O O O Ag Tl Ag Tl Ag Tl", "tags": "010101000100110001111001111100000010100001110011001100111000000011110011212111122111122221111111211112222122122221112211222111121211211221221121111111111111", "positions_angstrom": [[1.491, 1.993, 8.875], [2.094, 4.147, 10.247], [9.067, 2.102, 5.369], [4.236, 9.938, 13.176], [9.126, 8.83, 7.527], [0.721, 5.938, 10.902], [10.117, 4.784, 8.251], [3.852, 3.66, 6.538], [1.049, 8.034, 7.594], [3.306, 0.731, 12.824], [8.272, 7.332, 5.526], [5.706, 0.946, 8.096], [7.372, 2.383, 9.633], [0.532, 10.056, 9.099], [5.2, 6.271, 7.153], [8.322, 10.027, 5.332], [3.523, 3.583, 8.098], [0.653, 0.983, 9.803], [1.638, 4.767, 11.713], [0.384, 4.17, 12.614], [7.156, 8.308, 11.828], [2.605, 4.09, 5.626], [10.39, 8.672, 8.529], [1.348, 1.105, 11.274], [9.399, 7.222, 12.426], [8.832, 2.877, 10.279], [6.276, 9.359, 11.048], [9.403, 3.783, 13.16], [1.323, 4.971, 6.0], [8.034, 4.657, 5.723], [4.728, 7.453, 6.147], [4.507, 6.543, 8.6], [7.152, 0.854, 8.847], [3.943, 8.838, 6.443], [2.934, 7.58, 10.326], [4.949, 4.838, 6.448], [9.535, 4.292, 9.754], [9.481, 3.463, 7.547], [6.614, 1.457, 5.65], [8.233, 0.871, 7.628], [0.058, 4.29, 5.261], [7.197, 10.299, 10.046], [2.659, 5.942, 12.444], [4.046, 7.95, 9.252], [1.112, 4.947, 7.628], [1.286, 8.006, 5.981], [9.673, 1.549, 9.968], [3.637, 2.089, 10.409], [4.82, 10.1, 6.016], [6.773, 6.34, 7.414], [8.673, 2.955, 11.904], [9.949, 7.885, 9.866], [9.26, 3.594, 5.93], [5.319, 1.043, 6.506], [2.706, 2.983, 9.339], [5.548, 10.262, 12.225], [2.728, 1.806, 11.795], [9.29, 6.03, 7.612], [9.034, 8.709, 5.902], [0.013, 8.662, 5.253], [8.076, 6.075, 6.53], [2.578, 8.879, 5.592], [1.52, 6.485, 5.504], [8.101, 0.973, 6.005], [3.699, 8.469, 12.702], [2.651, 7.524, 11.921], [0.014, 7.311, 11.291], [1.186, 8.229, 12.023], [3.565, 8.89, 8.022], [4.25, 2.17, 6.11], [5.234, 8.69, 10.022], [4.346, 9.961, 14.778], [6.883, 5.388, 23.041], [9.2, 2.242, 17.644], [4.171, 5.626, 23.141], [4.184, 10.316, 19.258], [8.844, 10.404, 18.364], [3.347, 9.562, 20.983], [7.265, 5.085, 17.264], [4.287, 1.723, 23.18], [8.195, 0.274, 23.183], [1.17, 2.461, 17.238], [7.322, 3.75, 19.825], [9.498, 8.826, 19.568], [0.953, 5.068, 15.7], [6.952, 7.316, 22.354], [1.389, 3.582, 21.571], [5.249, 7.338, 23.574], [10.468, 3.506, 23.16], [9.822, 4.943, 18.091], [1.815, 3.804, 19.554], [10.214, 3.657, 16.492], [5.963, 3.646, 14.934], [2.997, 2.641, 18.173], [8.239, 1.344, 20.809], [4.459, 3.99, 18.826], [9.545, 9.096, 22.976], [0.269, 7.323, 19.887], [4.214, 5.958, 19.151], [3.916, 8.75, 18.041], [0.215, 0.722, 18.012], [8.011, 8.074, 23.747], [8.298, 6.198, 21.21], [9.161, 5.125, 22.734], [5.678, 1.972, 21.747], [7.63, 1.72, 18.866], [2.701, 2.132, 22.098], [4.881, 5.413, 21.326], [2.364, 6.056, 17.878], [2.317, 5.038, 22.578], [2.966, 0.015, 23.34], [8.47, 9.029, 21.265], [6.373, 3.894, 21.592], [6.104, 6.561, 19.31], [4.714, 5.98, 16.98], [2.77, 1.226, 19.663], [10.244, 6.785, 23.22], [4.16, 8.952, 22.81], [2.842, 5.786, 16.034], [3.064, 9.503, 16.364], [4.618, 3.673, 23.655], [5.479, 0.033, 23.3], [8.006, 3.313, 22.639], [2.728, 7.694, 15.556], [0.608, 10.142, 19.632], [7.909, 5.746, 19.058], [9.557, 3.059, 14.632], [9.372, 1.817, 22.517], [6.115, 0.359, 19.575], [0.193, 0.368, 23.128], [2.61, 6.39, 20.308], [5.547, 4.035, 16.833], [6.815, 0.133, 21.674], [0.909, 5.596, 19.122], [6.314, 2.282, 17.486], [2.864, 7.366, 23.036], [1.674, 0.236, 21.607], [3.744, 0.807, 17.425], [1.28, 6.843, 21.829], [5.785, 8.787, 21.407], [0.326, 1.877, 21.083], [0.078, 5.112, 21.107], [0.822, 8.812, 21.943], [1.171, 10.102, 16.72], [10.441, 6.407, 14.255], [6.795, 1.31, 15.17], [2.637, 3.282, 12.502], [8.509, 7.548, 18.441], [3.498, 3.727, 16.395], [8.389, 5.02, 13.364], [4.343, 3.541, 13.711], [8.837, 9.386, 13.244], [5.788, 3.339, 11.24], [7.191, 6.007, 11.533], [7.886, 5.347, 15.32], [6.418, 7.979, 16.92]]}, "structure_after_r2SCAN": {"cell_angstrom": [10.5, 10.5, 29.0], "elements": "O O O Si O O Si Si O O O O O O Si O O Si Si O O O Si O O Si Si Si Si O O O Si Si O O O O O O O O O Si O Si O O O O O O Si Si Si O Si O Si O Si O O Si O Si Si O O O O O O O Hf Hf O O O Hf O O O Hf O Hf Hf O O O O Hf O Hf O O Hf O Hf O Hf O O Hf O Hf O O O O O O Hf O O O O Hf Hf Hf O O O O O Hf O Hf O O O Hf Hf Hf O O Hf O Hf O O O O O Ag Tl O O O O Ag Tl Ag Tl Ag Tl", "tags": "010101000100110001111001111100000010100001110011001100111000000011110011212111122111122221111111211112222122122221112211222111121211211221221121111111111111", "positions_angstrom": [[1.491, 1.993, 8.875], [2.044, 4.228, 10.221], [9.067, 2.102, 5.369], [4.392, 9.907, 13.036], [9.126, 8.83, 7.527], [0.656, 6.047, 11.042], [10.117, 4.784, 8.251], [3.852, 3.66, 6.538], [1.049, 8.034, 7.594], [3.434, 0.66, 12.633], [8.272, 7.332, 5.526], [5.706, 0.946, 8.096], [7.356, 2.376, 9.591], [0.522, 10.086, 9.038], [5.2, 6.271, 7.153], [8.322, 10.027, 5.332], [3.523, 3.583, 8.098], [0.637, 0.984, 9.791], [1.583, 4.808, 11.715], [0.345, 4.133, 12.546], [7.14, 8.042, 11.601], [2.605, 4.09, 5.626], [10.39, 8.672, 8.529], [1.349, 1.065, 11.248], [9.594, 7.677, 12.608], [8.804, 2.891, 10.245], [6.374, 9.261, 10.937], [9.287, 4.006, 12.97], [1.323, 4.971, 6.0], [8.034, 4.657, 5.723], [4.728, 7.453, 6.147], [4.507, 6.543, 8.6], [7.152, 0.854, 8.847], [3.943, 8.838, 6.443], [3.003, 7.461, 10.311], [4.949, 4.838, 6.448], [9.536, 4.307, 9.743], [9.481, 3.463, 7.547], [6.614, 1.457, 5.65], [8.233, 0.871, 7.628], [0.058, 4.29, 5.261], [7.292, 10.238, 9.978], [2.663, 5.94, 12.482], [4.053, 7.95, 9.236], [1.112, 4.947, 7.628], [1.286, 8.006, 5.981], [9.669, 1.576, 9.969], [3.604, 2.135, 10.364], [4.82, 10.1, 6.016], [6.773, 6.34, 7.414], [8.572, 3.018, 11.843], [9.983, 7.944, 9.902], [9.26, 3.594, 5.93], [5.319, 1.043, 6.506], [2.658, 3.034, 9.333], [5.75, 10.182, 12.151], [2.723, 1.779, 11.751], [9.29, 6.03, 7.612], [9.034, 8.709, 5.902], [0.013, 8.662, 5.253], [8.076, 6.075, 6.53], [2.578, 8.879, 5.592], [1.52, 6.485, 5.504], [8.101, 0.973, 6.005], [3.904, 8.404, 12.593], [2.742, 7.519, 11.904], [0.075, 7.51, 11.375], [1.373, 8.365, 11.941], [3.565, 8.89, 8.022], [4.25, 2.17, 6.11], [5.23, 8.77, 9.921], [4.503, 9.985, 14.62], [6.897, 5.503, 22.616], [9.386, 2.499, 17.523], [4.185, 5.74, 22.716], [4.182, 10.555, 18.824], [8.983, 10.632, 18.038], [3.41, 9.819, 20.556], [7.422, 5.25, 16.795], [4.302, 1.837, 22.756], [8.209, 0.388, 22.758], [1.248, 2.692, 16.766], [7.328, 3.895, 19.394], [9.521, 8.973, 19.143], [1.026, 5.206, 15.455], [6.966, 7.43, 21.93], [1.403, 3.696, 21.147], [5.263, 7.453, 23.149], [10.483, 3.62, 22.735], [9.865, 5.175, 17.751], [1.917, 3.968, 19.143], [10.197, 3.855, 16.229], [6.108, 3.982, 14.483], [3.06, 2.845, 17.631], [8.242, 1.483, 20.411], [4.56, 4.106, 18.344], [9.559, 9.21, 22.551], [0.271, 7.434, 19.457], [4.272, 6.053, 18.778], [3.914, 8.944, 17.701], [0.432, 1.019, 17.922], [8.025, 8.188, 23.323], [8.312, 6.313, 20.785], [9.175, 5.24, 22.31], [5.692, 2.086, 21.323], [7.703, 1.848, 18.464], [2.716, 2.246, 21.674], [4.895, 5.527, 20.901], [2.512, 6.153, 17.485], [2.331, 5.152, 22.153], [2.98, 0.129, 22.915], [8.484, 9.143, 20.841], [6.387, 4.008, 21.168], [6.151, 6.685, 18.865], [4.811, 6.155, 16.524], [2.528, 1.342, 19.035], [10.258, 6.9, 22.796], [4.174, 9.066, 22.385], [2.949, 5.954, 15.622], [3.05, 9.658, 16.057], [4.632, 3.787, 23.23], [5.493, 0.147, 22.876], [8.02, 3.427, 22.214], [2.648, 7.88, 15.216], [0.657, 10.171, 19.367], [7.985, 5.894, 18.65], [9.272, 3.38, 14.476], [9.386, 1.932, 22.092], [6.126, 0.52, 19.14], [0.207, 0.482, 22.703], [2.659, 6.565, 19.9], [5.726, 4.226, 16.418], [6.829, 0.247, 21.25], [1.012, 5.762, 18.71], [6.526, 2.442, 16.953], [2.878, 7.48, 22.611], [1.688, 0.35, 21.182], [3.873, 1.032, 17.003], [1.295, 6.957, 21.404], [5.8, 8.901, 20.982], [0.32, 2.003, 20.601], [0.112, 5.231, 20.67], [0.837, 8.926, 21.519], [1.25, 10.372, 16.538], [10.549, 6.685, 14.262], [7.015, 1.674, 14.611], [2.576, 3.238, 12.466], [8.51, 7.716, 18.007], [3.628, 3.902, 15.887], [8.417, 5.353, 12.89], [4.363, 3.628, 13.49], [8.143, 8.998, 13.794], [5.603, 3.341, 11.017], [6.798, 5.838, 11.306], [7.781, 6.004, 14.815], [6.382, 8.202, 16.683]]}, "run_times": ["melt and quench of 2 cells with the learned potential PET-MAD, 64 runs (156 atoms): 1,989 to 6,281 s each on 4 vCPUs (AMD EPYC, Intel Xeon).", "r²SCAN relaxation, 124 runs (156 atoms): 122 to 889 s each on 16 vCPUs (AMD EPYC, Intel Xeon).", "HSE06 single point, 4 runs (156 atoms): 450 to 810 s each on 16 vCPUs (AMD EPYC, Intel Xeon)."]}